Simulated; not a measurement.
{"formula": "RbSn2(PO4)3", "space_group": "R-3", "property": "point defect", "of": {"defect": "Sb on Sn's site", "site": ["Sn", "6c", 0, 0, 0.3443]}, "method": {"name": "r²SCAN supercell at one k-point, searched from several starting structures in PBEsol, relaxed in VASP, given its energies by single points in our DFT code, corrected for its size, and set against HSE06's band edges", "program": "VASP 6.6.1 for the supercells' structures, with our DFT code for their energies, our DFT code for the band edges and the permittivity, and pydefect 0.10.1 for the correction", "known_error": "Twenty donors' levels were 0.15 eV from measured ones on average, but the seven deeper than 0.1 eV were 0.4 off and the worst 1.4; formation energies were 0.5 eV off for Schottky and Frenkel pairs, nearly all in halides, and a like calculation of neutral oxygen vacancies was 0.8 eV off. All those tests but the oxygen vacancies' had VASP's energies for the supercells, and not our DFT code's. The cells weren't relaxed again in our DFT code, which would usually change the energies only slightly. A capture's relaxation and emission peak are more sensitive to that."}, "notes": ["Charges from +1 to −1 were calculated, in a supercell of 108 atoms whose images lie 9.4 Å apart. There, at one mean-value k-point, away from Γ, VASP relaxed twelve defect structures with PBEsol, and then, with r²SCAN, the best at each charge that the defect held. A relaxation stops, often at its first step in the second functional, once it is predicted to gain under 4 meV more in the first or 8 meV in the second, and that gain is counted. One that runs out of steps may have up to 50 meV left. The size correction (after Kumagai and Oba) uses a static permittivity of 6.7. Of two sites it is on the one that is lowest at a charge of +1, by 0.08 eV in PBEsol. Its other charges were started only there, and on another site its levels may differ.", "The remaining notes are on the crystal's structure and ground state.", "The gap in r²SCAN is typically 20 to 30% too narrow, by our tests."], "caution": "Some of these results are doubtful; see the notes after them.", "structure": {"cell": {"a": 8.332, "c": 24.115}, "sites": [["Rb", "3a", 0, 0, 0], ["Rb", "3b", 0, 0, 0.5], ["Sn", "6c", 0, 0, 0.1493], ["Sn", "6c", 0, 0, 0.3443], ["P", "18f", 0.0017, 0.2894, 0.2505], ["O", "18f", 0.0299, 0.8265, 0.0955], ["O", "18f", 0.0392, 0.2174, 0.1965], ["O", "18f", 0.0743, 0.8557, 0.3964], ["O", "18f", 0.0896, 0.8593, 0.7042]], "relaxed_in": "r²SCAN", "starting_structure": "a measured one from the Crystallography Open Database"}, "values": {"host_band_gap_eV": 5.7, "stable_charges": [1, -1], "transition_levels": [{"charges": "+1/-1", "above_valence_band_eV": 3.87, "below_conduction_band_eV": 1.83}], "formation_energy_with_fermi_level_at_valence_band_top_eV": {"+1": -2.85, "0": 1.17, "-1": 4.9}, "formation_energy_with_fermi_level_in_mid_gap_eV": 0.0, "growth_for_these_energies": {"favours_the_defect": "most", "chemical_potentials_from_elements_at_0_K_eV": {"Sb": -1.93, "Sn": -3.35}, "in_equilibrium_with": ["solid SbPO₄ from the Materials Project", "solid RbSb(PO₄)₂ from OQMD"]}, "capture_of_a_carrier": {"charge_before": -1, "captures": "hole", "zero_phonon_line_eV": 3.73, "relaxation_energy_eV": 1.38, "mean_phonon_energy_meV": 75, "huang_rhys_factor": null, "classical_barrier_to_nonradiative_capture_eV": 1.0, "emission_peak_if_radiative_eV": 2.35, "emission_width_at_300_K_eV": 0.8}}, "ground_state": {"method": "r²SCAN", "program": "our DFT code", "energy_above_hull_meV_per_atom": 0, "magnetic_order": "none"}, "notes_on_the_results": {"notes": ["Aligned by the mean electrostatic potential, HSE06's valence-band top lies 0.86 eV below r²SCAN's, and its conduction-band bottom 0.28 eV above r²SCAN's, whose gap is 4.56 eV with the supercell's settings. These values leave out spin–orbit coupling, which hardly changes the ground state's gap. Unless it is said below, a deep level stays put while those edges move, so its depth changes by that edge's shift.", "The formation energies and levels are from single points in our DFT code with r²SCAN, at the same k-point, on the structures that VASP relaxed: the perfect cell's and the defect's at charges of +1, 0 and −1. The elements' energies are our DFT code's too, as the chemical potentials are. The structures, the spins, the orbitals that decide which states count and the relaxation that follows a capture are VASP's. So are r²SCAN's own gap and band edges above, and the energy by which the perfect crystal traps a carrier, which therefore compares only roughly with the energies here.", "The level (+1/−1) takes more than one electron at once (negative U), and there the charge 0 lies 0.15 eV higher.", "At a charge of +1, it has 6 O at 1.97 Å, where Sn had 6 O at 2.04 Å. At a charge of −1, it has 6 O at 2.20 to 2.31 Å, where Sn had 6 O at 2.04 Å.", "At a charge of −1 the defect can capture a hole from the valence-band top, which frees 3.73 eV. The atoms then move, by 4.4 amu^½ Å in mass-weighted distance, and give 1.38 eV to phonons, so the emission peaks at 2.35 eV. Of that relaxation, 0.33 eV is the correction for the cell's size, mostly for the ions' polarisation beyond it. The motion and its forces are only those within the cell. By the forces that set off that motion, the phonons' mean energy is 75 meV, and so the Huang–Rhys factor is 18. That makes the band 0.76 eV wide at half its height in the cold, and 0.80 eV at 300 K. The two states' parabolas cross 1.00 eV up, which is the classical barrier to capture without light. Any error in HSE06's gap passes into these energies. This capture is at the level (0/−1), 3.73 eV above the valence-band top and 1.97 eV below the conduction-band bottom. That isn't among the levels above, since the state at a charge of 0 misses being stable by 0.15 eV where it comes nearest. In that state, with one unpaired electron and 35% of the atoms' spin on one Sb, it has 6 O at 2.09 to 2.13 Å, where Sn had 6 O at 2.04 Å. Stiff modes rule the phonons' mean energy, and far softer ones the atoms' motion, so that Huang–Rhys factor can't be trusted. The hole is taken from its band's edge, though by this method it first traps itself in this crystal, by 0.92 eV, which would lower the zero-phonon line by as much. In our tests in GaN, this method's emission peaks were 0.15 to 0.9 eV too low.", "O₂ is taken as no richer than at 1000 K and 1 bar, and all else is at 0 K. With the Fermi level less than 2.85 eV above the valence-band top, or less than 0.80 eV below the conduction-band bottom, its energy is below zero, so it would form until it had pushed the Fermi level back.", "Only the nearest neighbours are listed, so longer bonds may be left out. HSE06 often makes so wide a gap too narrow, by a few tenths of an eV or, in the widest, by over 2 eV, so levels may lie further from one edge or both than is given, and one just inside the true gap may be missed. The edges' error also passes into the formation energies of charged states, and of those with a shallow or localised carrier."]}, "run_times": {"this_property": ["Our DFT code, r²SCAN single point (36 atoms, 25 k-points): 11 s on 4 vCPUs (AMD EPYC).", "Our DFT code, HSE06 single point (36 atoms, 16 k-points): 59 s on 16 vCPUs (AMD EPYC).", "Our DFT code, r²SCAN single point with band energies (36 atoms, 50 k-points, bands at 4 k-points): 9 s on 16 vCPUs (AMD EPYC).", "Our DFT code, r²SCAN DFPT Γ-point phonons, permittivity and Born charges with their ground state (36 atoms, 25 k-points, further k-points of its own for the field's response): 83 s on 16 vCPUs (AMD EPYC).", "pydefect, finite-size charge corrections, 12 runs: 2 to 4 s each on 4 vCPUs (AMD EPYC), summing to 42 s.", "Our DFT code, r²SCAN single point, 4 runs (108 atoms, 1 k-point): from 78 s (charged cell) to 3.0 min (spin-polarised) on 4 vCPUs (Intel Xeon), summing to 7.7 min.", "Its runs, timed or not, include those on the perfect crystal, and any on an element, but not those behind its hull of competing phases."]}}